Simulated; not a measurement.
{"formula": "K2MnSnCl6", "space_group": "P-1", "property": "band gap", "method": {"name": "HSE06, without phonons or spin–orbit coupling, but for the values that name the coupling", "program": "dft", "known_error": "We have no test on such magnets, and in our tests on 44 magnetic insulators of 3d metals HSE06 missed the measured gap by 0.7 eV on average."}, "notes": ["Whether the gap is direct is judged in the zone of the magnetic cell, which is twice as large as the crystal's primitive cell and folds its bands.", "Excitations within a partly filled d shell can absorb light far below this gap.", "That is with the moments along c, and is only an estimate, since a magnet's band edges may be other states in the two methods.", "The remaining notes are on the crystal's structure and ground state.", "r²SCAN+U+rVV10 can choose the wrong magnetic order, or give one to a crystal that really has none."], "values": {"band_gap_eV": 3.73, "gap_type": "indirect", "least_direct_gap_eV": 3.82, "band_gap_with_spin_orbit_eV": 3.67, "sizes_of_the_largest_moments_within_atomic_spheres_μB": {"Mn": 4.48}}, "structure": {"cell": {"a": 7.23, "b": 7.227, "c": 7.288, "alpha": 118.64, "beta": 90.48, "gamma": 119.3}, "sites": [["K", "2i", 0.2416, 0.5046, 0.7706], ["Mn", "1a", 0, 0, 0], ["Sn", "1f", 0.5, 0, 0.5], ["Cl", "2i", 0.1925, 0.4766, 0.1941], ["Cl", "2i", 0.2058, 0.071, 0.3348], ["Cl", "2i", 0.3094, 0.0134, 0.8357]], "relaxed_in": "r²SCAN+U+rVV10 (U = 1.7 eV on Mn)", "starting_structure": "a calculated one from the Alexandria database"}, "ground_state": {"method": "r²SCAN+U+rVV10", "program": "dft", "energy_above_hull_meV_per_atom": 40, "band_gap_eV": 3.18, "band_gap_with_spin_orbit_eV": 3.12, "magnetic_order": "antiferromagnetic"}, "notes_on_the_results": {"notes": ["The gap with spin–orbit coupling is HSE06's, less the 0.06 eV that the coupling takes from the gap in r²SCAN+U+rVV10 on this structure."]}, "run_times": {"this_property": ["HSE06 single point with band energies (20 atoms, 12 k-points, bands at 6 k-points, spin-polarised): 24 s on 16 vCPUs (AMD EPYC)."]}}